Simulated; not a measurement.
{"formula": "FeSb2O4", "space_group": "Pbam", "property": "the electronic and static permittivities, Born charges and optical vibrations at Γ", "method": {"name": "the dielectric response, starting from the crystal as relaxed in PBE+D3", "program": "our DFT code", "run_in": "PBE+D3", "as_run": ["Our DFT code calculated the response to a field and the vibrations at Γ by perturbation theory in PBE+D3, for the relaxed crystal, in its magnetic order."], "by_quantity": ["birefringence: PBE+D3, of the electrons alone, at long wavelengths; in size", "refractive index: PBE+D3, of the electrons alone, at long wavelengths"], "in_general": "Perturbation theory gives the electronic permittivity and, except in most magnets, the Born charges. Where it can't take the ground state's functional, another stands in. Harmonic vibrations give the ions' part. Against measurements, r²SCAN's electronic permittivity was typically 5% off (HSE06's 2%), at worst 31% high or 66% low, and the top frequency 3%. Across 120 crystals, r²SCAN's static permittivity was typically 4% off below 20, and 21% above. Our DFT code gives the electrons' response and force constants. A repeat uses VASP. Our own scripts take slopes where runs give only forces or Berry phases, impose symmetry and sum rules, find the modes, and apply Gonze and Lee's formulas.", "caveats": ["In our tests r²SCAN's ε∞ was 7% above measurement in GaAs, but 29% in Cu₂O, whose band edge has d states."]}, "notes": ["Our DFT code calculated the response to a field and the vibrations at Γ by perturbation theory in PBE+D3, for the relaxed crystal, in its magnetic order."], "caution": "Some of these results are doubtful; see the notes after them.", "structure": {"cell": {"a": 8.374, "b": 9.042, "c": 5.879}, "sites": [["Fe", "4e", 0, 0, 0.2243], ["Sb", "4g", 0.1494, 0.3265, 0], ["Sb", "4h", 0.1746, 0.6816, 0.5], ["O", "4g", 0.1561, 0.1091, 0], ["O", "4h", 0.0928, 0.1457, 0.5], ["O", "8i", 0.1869, 0.8372, 0.25]], "relaxed_in": "PBE+D3", "starting_structure": "a measured one from the Crystallography Open Database"}, "values": {"electronic_permittivity": 6.93, "static_permittivity": 14.8, "refractive_index": 2.633, "birefringence": 0.37, "lowest_optical_vibration_at_Γ_in_cm⁻¹": 38, "highest_vibration_at_Γ_without_the_longitudinal_shift_in_cm⁻¹": 686, "highest_vibration_at_Γ_with_the_longitudinal_shift_in_cm⁻¹": 686}, "notes_on_the_results": {"notes": ["Electronic permittivity ε∞, with the ions held: 6.51 along a, 6.16 along b and 8.13 along c, with a mean of 6.93. Well below the gap and above the vibrations, the mean gives a refractive index of 2.633, and the birefringence is 0.370. In PBE+D3, whose gaps are usually too narrow, the least direct gap is only 0.37 eV, so the index and the figures that follow from it may be too large. In our tests r²SCAN's ε∞ was 7% above measurement in GaAs, but 29% in Cu₂O, whose band edge has d states.", "Born charges in e, as means over directions: Fe +2.41 (principal values +2.18, +2.28 and +2.76), Sb1 +2.99 (principal values +2.30, +3.24 and +3.41), Sb2 +3.40 (principal values +2.07, +3.83 and +4.29), O1 −1.90 (principal values −3.24, −1.27 and −1.19), O2 −2.51 (principal values −3.59, −2.38 and −1.55), O3 −2.19 (principal values −3.46, −2.16 and −0.96).", "Static permittivity, with the ions free and the cell held: 12.7 along a, 12.4 along b and 19.3 along c, with a mean of 14.8. Of the 7.89 that the ions add to the mean, 1.33 comes from the vibration at 85 cm⁻¹ (kinetic energy 48% O, 28% Fe and 23% Sb), 1.24 from that at 246 cm⁻¹ (86% O and 13% Fe) and 0.64 from that at 538 cm⁻¹ (93% O). The lowest vibration that adds 0.1 or more is at 67 cm⁻¹ (80% Sb and 13% O), and adds 0.26. The polar vibrations' mean frequency, weighted by what each adds and taken over inverse squares, is 134 cm⁻¹.", "Optical vibrations at Γ, without the longitudinal shift, run from 38 to 686 cm⁻¹, and number 81. The lowest one's kinetic energy is 64% Sb and 28% O, and the highest one's 93% O. With the field that a long polar wave brings, the polar vibrations reach 667 cm⁻¹ at most, so the highest frequency is still the 686 of one that isn't polar."], "on_the_method": {"caveats": ["In PBE+D3, whose gaps are usually too narrow, the least direct gap is only 0.37 eV, so the index and the figures that follow from it may be too large.", "D3's coefficients change steeply with this crystal's size, which may have given it a false cell, energy, modulus or magnetic order."]}}, "run_times": {"this_calculation": ["Our DFT code, PBE+D3 DFPT Γ-point phonons, permittivity and Born charges with their ground state (28 atoms, 90 k-points, 360-point k-mesh for the field's response in a reduced basis, spin-polarised): 83 min on 32 vCPUs (AMD EPYC)."]}}